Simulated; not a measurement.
{"material": "amorphous Sn₅₄Zn₄₆ oxide", "family": "amorphous oxide semiconductors", "design": {"base": "Zn", "second": "Sn", "second_percent": 54, "third": null, "third_percent": 0, "fourth": null, "fourth_percent": 0}, "nominal_atomic_percent": {"O": 60.63, "Sn": 21.26, "Zn": 18.11}, "method": "One cell of this glass, which learned potentials quenched from the melt and DFT then relaxed. One cell's values scatter about the glass's. Springs kept the hot anions from pairing. So fast a quench leaves more disorder than a real glass has, and the composition may really crystallise or unmix. VASP then calculated the cells in r²SCAN+rVV10 at one k-point, without spin. A cell counts as relaxed if no force is over 0.15 eV/Å. A learned potential proposes how the ions follow a strain or a field, and directions in which it slides are pinned. That can leave one cell's modulus a fifth too high. The moduli are Voigt's averages, an upper bound. Neighbours are counted within 1.32 times the cation's usual distance to its three nearest anions, and their means are over the cations. The mean bond length averages each kind of bond's median. The formation energy is from the elements' crystals and molecules, whose runs had their own cutoff and k-meshes, with no correction. The electrons' responses are plain r²SCAN's. ε∞ is from our DFT code, by perturbation theory on a 3×3×3 mesh, with the cells as VASP had relaxed them. The ions' part of κ is VASP's, with Born charges from a finite field at one k-point. The spectrum is VASP's, of independent electrons on a 3×3×3 mesh, with the empty bands raised by HSE06's shift. Tauc's line is fitted where α is 30,000 to 200,000 per cm, and no gap is given where it ends well below the cells' lowest transitions. The index is at 633 nm, from our DFT code's ε∞, with that spectrum's dispersion.", "check_against_measurements": {"summary": "Against measurements on dense films and bulk glasses of oxides and oxynitrides, this method's mean error, and its root-mean-square error in a change, were: density 1% low and 5% (45 cases); Young's modulus 18% low and 21% (29 cases); index 1% high and 3% (34 cases); dielectric constant κ 3% low and 37% (76 cases); Tauc gap 13% low and 23% (31 cases, and 1 with no value). Over amorphous materials of all sorts, they were 1% high and 2% for 50 bond lengths, and 1% high and 13% for 53 coordination numbers. No formation energy or thermal conductivity was compared. Those cases had ε∞ from VASP's finite field at one k-point, so the index and κ with our DFT code's ε∞ haven't been compared with measurements.", "properties": {"density": {"bar": "met", "least_change_taken_as_resolved": "12%"}, "Young's modulus": {"bar": "missed, with an error in a change of 21% (23% among films), against a bar of 11% and 64% for predicting no change", "least_change_taken_as_resolved": "26%"}, "refractive index": {"bar": "missed, with an error in a change of 4.1% among films, against a bar of 3.5% and 19% for predicting no change", "least_change_taken_as_resolved": "7%"}, "dielectric constant κ": {"bar": "missed, with an error in a change of 37% (45% among films), against a bar of 15% and 90% for predicting no change", "least_change_taken_as_resolved": "57%"}, "mean bond length": {"bar": "missed, with an error in a change of 2.7% among films, against a bar of 2% and 22% for predicting no change", "least_change_taken_as_resolved": "4%"}, "mean coordination number": {"bar": "missed, with an error in a change of 13% (15% among films), against a bar of 10% and 69% for predicting no change", "least_change_taken_as_resolved": "17%"}}}, "atoms_in_the_cell": {"O": 60, "Sn": 21, "Zn": 18}, "density_g_per_cm3": 6.27, "youngs_modulus_gpa": 119.293, "mean_coordination": 5.231, "mean_bond_length_angstrom": 2.031, "formation_energy_ev_per_atom": -1.68, "static_dielectric_constant": 14.79, "refractive_index": 2.146, "bulk_modulus_gpa": 113.041, "shear_modulus_gpa": 45.046, "electronic_dielectric_constant": 4.337, "hse06_gap_between_levels_at_gamma_ev": 2.104, "failures": [], "structure_from_the_learned_potential": {"cubic_cell_side_angstrom": 10.747, "positions_angstrom": {"O": [[7.627, 3.394, 9.737], [4.77, 10.617, 7.565], [10.241, 10.239, 1.726], [7.297, 2.994, 3.701], [2.808, 6.874, 5.224], [2.513, 9.593, 9.771], [1.823, 1.422, 0.845], [0.165, 7.372, 0.97], [3.75, 3.497, 10.483], [0.449, 6.164, 6.319], [1.222, 8.76, 6.742], [7.359, 5.866, 6.531], [10.297, 0.245, 5.949], [8.125, 7.967, 2.097], [9.085, 7.754, 4.544], [0.84, 8.662, 3.8], [2.853, 8.797, 1.728], [6.947, 5.976, 3.59], [7.789, 6.443, 10.504], [6.901, 1.891, 1.407], [7.368, 0.215, 7.122], [1.746, 0.885, 3.954], [7.627, 0.088, 9.904], [3.513, 6.122, 2.873], [3.933, 2.887, 6.724], [5.769, 8.04, 5.552], [3.905, 7.694, 7.619], [4.334, 3.304, 2.31], [1.786, 2.373, 8.883], [1.83, 4.34, 1.318], [10.696, 0.215, 8.952], [9.188, 4.689, 5.327], [0.892, 7.446, 9.091], [9.245, 8.752, 9.656], [2.062, 0.699, 6.638], [4.79, 0.737, 10.576], [7.261, 10.001, 4.241], [5.428, 2.407, 8.645], [5.2, 5.386, 8.565], [4.849, 1.373, 4.96], [9.378, 5.766, 8.114], [10.644, 4.956, 10.247], [5.348, 8.712, 10.487], [5.301, 8.597, 2.977], [9.861, 3.027, 8.174], [5.135, 5.068, 5.543], [2.261, 3.716, 4.222], [2.284, 5.065, 7.982], [9.72, 1.898, 0.648], [6.497, 7.774, 8.344], [10.204, 2.436, 3.331], [5.641, 5.594, 0.893], [8.955, 8.64, 7.039], [4.596, 0.499, 2.425], [7.032, 3.061, 6.458], [8.972, 4.576, 1.656], [3.34, 9.552, 4.777], [3.364, 6.509, 10.566], [0.83, 3.042, 6.156], [0.248, 5.602, 3.412]], "Sn": [[3.434, 7.991, 3.491], [7.103, 4.502, 4.989], [7.072, 7.988, 3.894], [1.316, 10.114, 5.242], [0.146, 3.926, 4.472], [5.502, 6.564, 6.889], [2.066, 7.0, 7.33], [9.665, 6.739, 9.877], [6.563, 1.776, 10.185], [9.981, 8.455, 2.537], [0.289, 1.554, 7.443], [8.588, 2.718, 2.141], [9.194, 6.68, 6.294], [2.747, 2.103, 5.307], [3.72, 1.804, 1.155], [2.037, 7.958, 0.068], [3.732, 5.02, 1.224], [5.716, 1.546, 6.844], [5.786, 6.797, 10.058], [7.645, 9.412, 8.452], [3.82, 3.774, 8.49]], "Zn": [[5.703, 2.131, 3.125], [5.322, 10.406, 4.077], [8.012, 3.924, 7.901], [8.523, 10.306, 5.642], [0.136, 5.242, 1.529], [1.473, 3.391, 10.488], [9.489, 3.378, 10.158], [0.97, 6.864, 4.557], [0.569, 1.051, 2.349], [7.51, 5.862, 1.668], [4.346, 9.217, 6.403], [1.713, 0.568, 9.814], [0.348, 4.545, 7.812], [4.818, 9.623, 1.309], [3.546, 5.087, 4.529], [4.374, 9.921, 9.282], [10.686, 9.154, 8.169], [9.467, 0.006, 10.714]]}}, "structure_relaxed_by_dft": {"cubic_cell_side_angstrom": 10.703, "positions_angstrom": {"O": [[7.562, 3.407, 9.722], [4.757, 10.582, 7.53], [10.187, 10.189, 1.739], [7.289, 2.954, 3.708], [2.822, 6.845, 5.225], [2.497, 9.542, 9.705], [1.801, 1.423, 0.83], [0.162, 7.336, 0.968], [3.79, 3.471, 10.468], [0.446, 6.135, 6.291], [1.217, 8.729, 6.711], [7.328, 5.844, 6.51], [10.253, 0.251, 5.91], [8.082, 7.927, 2.068], [9.051, 7.741, 4.515], [0.86, 8.625, 3.776], [2.836, 8.781, 1.697], [6.93, 5.941, 3.576], [7.76, 6.413, 10.45], [6.868, 1.872, 1.408], [7.35, 0.217, 7.092], [1.752, 0.886, 3.925], [7.592, 0.105, 9.856], [3.463, 6.111, 2.853], [3.917, 2.901, 6.678], [5.752, 8.006, 5.525], [3.892, 7.672, 7.609], [4.316, 3.3, 2.339], [1.828, 2.387, 8.835], [1.831, 4.321, 1.312], [10.657, 0.224, 8.914], [9.149, 4.681, 5.303], [0.882, 7.41, 9.051], [9.206, 8.73, 9.626], [2.057, 0.701, 6.616], [4.753, 0.719, 10.543], [7.232, 9.967, 4.201], [5.39, 2.386, 8.605], [5.168, 5.345, 8.528], [4.836, 1.373, 4.939], [9.327, 5.738, 8.086], [10.62, 4.915, 10.185], [5.364, 8.679, 10.434], [5.273, 8.543, 2.942], [9.801, 3.002, 8.149], [5.119, 5.035, 5.502], [2.233, 3.702, 4.187], [2.269, 5.047, 7.961], [9.699, 1.885, 0.651], [6.476, 7.725, 8.297], [10.157, 2.409, 3.336], [5.627, 5.578, 0.912], [8.916, 8.608, 7.006], [4.552, 0.499, 2.432], [7.024, 3.049, 6.447], [8.942, 4.543, 1.64], [3.332, 9.522, 4.758], [3.375, 6.487, 10.516], [0.828, 3.046, 6.143], [0.221, 5.593, 3.397]], "Sn": [[3.399, 7.979, 3.46], [7.079, 4.474, 4.974], [7.032, 7.951, 3.861], [1.315, 10.077, 5.215], [0.137, 3.912, 4.458], [5.466, 6.524, 6.857], [2.059, 6.97, 7.298], [9.633, 6.713, 9.843], [6.515, 1.774, 10.148], [9.934, 8.404, 2.538], [0.278, 1.554, 7.403], [8.556, 2.69, 2.139], [9.159, 6.66, 6.268], [2.746, 2.098, 5.276], [3.693, 1.808, 1.165], [2.03, 7.92, 0.059], [3.725, 4.996, 1.224], [5.711, 1.543, 6.81], [5.756, 6.755, 10.01], [7.601, 9.371, 8.424], [3.767, 3.727, 8.469]], "Zn": [[5.682, 2.115, 3.133], [5.292, 10.351, 4.063], [7.963, 3.965, 7.894], [8.488, 10.255, 5.611], [0.141, 5.216, 1.521], [1.419, 3.372, 10.449], [9.426, 3.362, 10.118], [0.988, 6.83, 4.537], [0.562, 1.046, 2.328], [7.487, 5.83, 1.658], [4.329, 9.177, 6.382], [1.721, 0.567, 9.761], [0.34, 4.525, 7.798], [4.821, 9.604, 1.287], [3.528, 5.059, 4.5], [4.358, 9.871, 9.236], [10.647, 9.125, 8.134], [9.42, 10.693, 10.678]]}}, "run_times": ["melt and quench on the learned potential PET-MAD-S 1.6, 2 runs (99 atoms): 8,709 to 11,891 s each on 4 vCPUs (AMD EPYC).", "r²SCAN response to a field in our DFT code, 4 runs (99 atoms): 26 to 34 s each on one H100."]}